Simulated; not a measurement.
{"series": "Al(dmap)Cl2* (dmap is 1-dimethylamino-2-propoxide, C5H12NO), on the clean faces of conductors", "what_changes": "the face", "about": "These values are gathered from the members' own records, and the series may have further members that aren't given here. A pair of members is compared in the methods that have both. The methods disagree on it if two put it in opposite orders, each by more than any stated margin, and it's otherwise too close to tell if one is within that margin. Signs are counted likewise. A percentage is null where the mean size is within the margin. Agreement between methods doesn't show that they're right.", "quantities": [{"quantity": "the energy of Al(dmap)Cl2(g) → Al(dmap)Cl2*, in eV", "methods_and_checks": ["Plane-wave PAW DFT. rev-vdW-DF2 made the structures and vibrations, from starts that learned potentials proposed, and r²SCAN+rVV10, optB88-vdW and RPBE are single points on those structures. optB88-vdW is close kin to rev-vdW-DF2, so their agreement shows little, and RPBE has no dispersion, so it binds large fragments too weakly. A star marks what is adsorbed. Each fragment is alone in its cell on a clean face, where a film that grows is crowded and rough. Energies are electronic, with no zero-point energy unless they say so. Against 9 binding energies of H, O and small molecules on Ru, Rh and Ir, derived from measurements, the mean absolute error was 0.33 eV (29% of the mean size) in rev-vdW-DF2, 0.49 (43%) in r²SCAN+rVV10, 0.33 (29%) in optB88-vdW and 0.29 (25%) in RPBE. In rev-vdW-DF2, all of them were too strong. RPBE's error is mostly that of NH₃ and two alkanes, which it binds too weakly or not at all. In rev-vdW-DF2, 7 differences between them of over 0.2 eV (0.61 on average) were 25% off, and 100% had the right sign. So rev-vdW-DF2 missed our pass mark (0.2 eV and 25%, with differences under 50% off and 85% right in sign). Trends between faces are barely tested. No measured case had a halogen, a precursor or a large ligand, or was on Mo or a compound. In all 26 whole reactions that were checked against tabulated enthalpies (of metal halides, carbonyls and RuO₄), all four methods put the way from the gaseous precursor to the film too far uphill, by a mean 1.6 to 1.9 eV a molecule (47% to 57% of the mean size). Their spread doesn't show this error, and how it's shared among the steps is unknown."], "members": [{"member": "NiAl(100)", "rev-vdW-DF2": -2.62, "r²SCAN+rVV10": -2.85, "optB88-vdW": -2.69, "RPBE": -1.01}, {"member": "NiAl(110)", "rev-vdW-DF2": -1.74, "r²SCAN+rVV10": -1.87, "optB88-vdW": -1.85, "RPBE": -0.15}, {"member": "Ni₂Al₃(10-11)", "rev-vdW-DF2": -2.1, "r²SCAN+rVV10": -2.2, "optB88-vdW": -2.2, "RPBE": -0.72}, {"member": "η₂-CuAl(001)", "rev-vdW-DF2": -2.23, "r²SCAN+rVV10": -2.43, "optB88-vdW": -2.37, "RPBE": -0.65}, {"member": "θ-CuAl₂(001)", "rev-vdW-DF2": -1.85, "r²SCAN+rVV10": -1.89, "optB88-vdW": -1.97, "RPBE": -0.47}, {"member": "θ-CuAl₂(101)", "rev-vdW-DF2": -1.68, "r²SCAN+rVV10": -1.95, "optB88-vdW": -1.77, "RPBE": -0.29}]}]}